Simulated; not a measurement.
{"formula": "MgZnAl4", "space_group": "Pmmm", "property": "optical response and colour of a metal", "method": {"name": "r²SCAN", "program": "dft", "known_error": "In our tests on 21 metals, its reflectance near 633 nm missed the measured one by 4 percentage points in the median, but by 19 to 28 in copper, TiN and AuAl₂, and in an earlier test by 38 in VN."}, "notes": ["The spectrum is that of independent particles, without local fields or spin–orbit coupling. The free electrons' damping isn't calculated, but taken as 0.1 eV. The transitions between bands are smeared by 0.1 eV, and their lifetimes, which would smooth peaks and dips, are left out.", "A reflectance is a flat surface's at normal incidence, and the colour is that of its mirror reflection in daylight. They and ε are means over polarisations. The film is free-standing and has that mean ε, and the sunlight is AM1.5G. The sphere is far smaller than the wavelength, and a value for a range is a mean over photon energy. The dip is the lowest clear local minimum from 390 to 750 nm, and its place is only rough.", "The lowest plasmon is taken as the first energy at which ε₁ rises through zero with an ε₂ under 2, or under 5 if that zero is sharp. The strongest peak of energy loss can lie far higher. Over 8 eV ε₁ often grazes zero, so the plasmon can be many eV wide, and another zero could have counted. Its energy hasn't been tested against measurement."], "values": {"unscreened_plasma_energy_of_free_electrons_eV": 9.83, "least_unscreened_plasma_energy_over_polarisations_eV": 9.03, "polarisation_of_plasmon_and_onset": "along a", "lowest_plasmon_eV": 14.59, "interband_onset_eV": null, "reflectance_percent": {"450 nm": 87, "550 nm": 86, "633 nm": 84, "650 nm": 84}, "permittivity_at_633_nm": {"ε1": -41, "ε2": 31}, "dip_in_reflectance": {"wavelength_nm": 740, "reflectance_percent": 83}, "interband_ε2": {"0.5 eV": 137, "0.75 eV": 77, "1 eV": 52, "1.25 eV": 38, "1.5 eV": 35, "2 eV": 28, "3 eV": 8.0, "5 eV": 1.3}, "plasmonic_quality_−ε1/ε2_at_633_nm": 1.3, "colour_CIELAB": {"L*": 94, "a*": -1, "b*": -1, "C*": 1}, "sunlight_absorbed_by_an_opaque_piece_percent": 12, "daylight_through_a_10_nm_film_percent": 9, "width_of_hyperbolic_range_eV": 0.0, "absorption_of_a_small_sphere_in_water_um2_per_um3": {"400 to 700 nm": 3.9, "700 to 1350 nm": 1.2}, "mean_interband_ε2_from_800_to_2500_nm": 59}, "structure": {"cell": {"a": 2.913, "b": 3.987, "c": 8.655}, "sites": [["Mg", "1a", 0, 0, 0], ["Zn", "1h", 0.5, 0.5, 0.5], ["Al", "2q", 0, 0, 0.341], ["Al", "2t", 0.5, 0.5, 0.1837]], "relaxed_in": "r²SCAN", "starting_structure": "a calculated one from the Alexandria database"}, "ground_state": {"method": "r²SCAN", "program": "dft", "energy_above_hull_meV_per_atom": 83, "magnetic_order": "none"}, "notes_on_the_results": {"notes": ["The free electrons' plasma energy is 9.83 eV (10.5 along a, 9.9 along b and 9.0 along c). The plasmon is given for light polarised along a, where the crystal conducts best. With the transitions between bands, the lowest plasmon lies at 14.59 eV, where that polarisation's ε₁ rises through zero and ε₂, with the free electrons' part, is 0.16.", "For light polarised along a, the ε₂ of the transitions between bands is already over 1 at 0.3 eV, the lowest energy that is looked at, so no onset is given. A clear window, in which it stays under 1 just above the plasmon, is looked for only where the plasmon lies under 5 eV.", "At 633 nm, depending on the polarisation, it reflects 87% along a, 80% along b and 86% along c, a contrast of 7 points.", "The absorption of a small sphere of it in water has no strong, clear peak between 0.5 and 5 eV, but rises to 35 μm² per μm³ by 5 eV. The sphere's plasmon needs ε₁ near −3.5 and a small ε₂."]}, "run_times": {"this_property": ["r²SCAN single point with independent-particle optics (6 atoms, 576 k-points, 52 bands, k·p interpolation between the k-points): 66 s on 4 vCPUs (Intel Xeon)."]}}